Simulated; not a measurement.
{"formula": "Li2CuRuF8", "space_group": "Cmmm", "property": "effective masses", "method": {"name": "r²SCAN without spin–orbit coupling or phonons, as the bare bands' conductivity masses, averaged over each edge's carriers at 300 K", "program": "The DFT code and BoltzTraP2 26.3.1"}, "notes": ["A carrier's mass is the harmonic mean over directions.", "The distance to the next band is the least at one k-point, among the states within 0.1 eV of the edge.", "The masses are averaged over magnetic domains.", "The moments are held in their order, which a real crystal may have lost at 300 K. Another order, even of nearly the same energy, can halve or double a heavy mass.", "Values are capped at 50 mₑ. A heavier mass is only rough, and the interpolation's noise can make it far too light.", "The remaining notes are on the crystal's structure and ground state.", "r²SCAN can choose the wrong magnetic order, or give one to a crystal that really has none."], "caution": "Some of these results are doubtful; see the notes after them.", "values": {"electron_mass_mₑ": 26, "electron_masses_by_direction_mₑ": {"along b": 19, "along a": 20, "along c": "over 50"}, "electron_density_of_states_mass_mₑ": 15, "effective_density_of_conduction_states_at_300_K_per_cm3": 1.5e+21, "distance_to_the_next_conduction_band_of_its_spin_eV": 0.06, "hole_mass_mₑ": 4.3, "hole_masses_by_direction_mₑ": {"along c": 1.5, "along b": "over 50", "along a": "over 50"}, "hole_density_of_states_mass_mₑ": 11, "effective_density_of_valence_states_at_300_K_per_cm3": 9e+20, "distance_to_the_next_valence_band_of_its_spin_eV": 0.06}, "structure": {"cell": {"a": 6.328, "b": 6.532, "c": 6.411}, "sites": [["Li", "4k", 0, 0, 0.2224], ["Cu", "2b", 0.5, 0, 0], ["Ru", "2c", 0.5, 0, 0.5], ["F", "4g", 0.2077, 0, 0], ["F", "4h", 0.2038, 0, 0.5], ["F", "8n", 0, 0.3049, 0.2704]], "relaxed_in": "r²SCAN", "starting_structure": "a calculated one from the Alexandria database"}, "ground_state": {"method": "r²SCAN", "program": "dft", "energy_above_hull_meV_per_atom": 20, "magnetic_order": "antiferromagnetic"}, "notes_on_the_results": {"notes": ["Electrons: 19.0 mₑ along b, 20.2 along a and 88 along c, with a harmonic mean of 26.4. Their density-of-states mass, with all bands and valleys, is 15.3 mₑ. At the edge's own wavevector, the next band of its spin lies 0.16 eV higher. Among the states within 0.1 eV of the edge, that vertical distance falls to about 0.06 eV.", "Holes: 1.46 mₑ along c, 240 along b and 250 along a, with a harmonic mean of 4.33. Their density-of-states mass, with all bands and valleys, is 10.8 mₑ. At the edge's own wavevector, the next band of its spin lies 0.17 eV lower. Among the states within 0.1 eV of the edge, that vertical distance falls to about 0.06 eV.", "The gap of these bands, 0.92 eV, is well under HSE06's, 2.79, but HSE06 can overstate the gaps of such compounds, so either may be the nearer.", "The magnetic cell is twice as large as the crystal's primitive cell. That folds the bands, so the next band can be the same one, brought from another wavevector.", "The remaining notes are on the crystal's structure and ground state.", "Without a U, the gap in r²SCAN of a compound with moments on an open d shell can be several times too narrow.", "The ground state leaves out spin–orbit coupling, which is strong on Ru, and can change or remove the moments, and with them the order and any gap."], "on_the_method": {"known_error": "We have no test on magnets or on bands as narrow as its electrons' and holes', whose masses depend strongly on the functional, and whose real carriers often hop as small polarons."}}, "run_times": {"this_property": ["r²SCAN single point with band energies, 6 runs (24 atoms, 128 k-points, spin-polarised): from 8 s (bands at 2 k-points) to 1.9 min (bands at 290 k-points) on 16 vCPUs, summing to 5.1 min.", "BoltzTraP2, band interpolation and Boltzmann transport (24 atoms, 10 bands, 576 irreducible k-points): 6 s on 4 vCPUs (AMD EPYC).", "Together these used 82 vCPU-minutes."]}}